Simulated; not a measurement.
{"formula": "BaZnAl", "space_group": "P-6m2", "property": "plasma frequency and Fermi velocity", "method": {"name": "r²SCAN", "program": "The DFT code and BoltzTraP2 26.3.1", "known_error": "In our tests on 28 metals, its plasma frequencies missed the measured ones by 13% in the median and were mostly too high, most of all in the magnets Fe and FeSn, at 1.7 and 2.6 times the measured."}, "notes": ["BoltzTraP2 interpolated the bands from 480 irreducible k-points. The sums over the Fermi surface are at 300 K, without spin–orbit coupling. The plasma frequency is Drude's, unscreened. All electrons are taken to have one mean free path λ, which isn't calculated. Correlations that make electrons heavier are left out.", "These are the figures of the magnetic order that is given, and can change much with that order."], "caution": "The crystal's structure or ground state is in some doubt; see the notes after the results.", "values": {"plasma_frequency_eV": 4.37, "rms_fermi_velocity_1e5_m_per_s": 5.67, "resistivity_times_mean_free_path_1e-16_ohm_m2": 16.4, "lowest_plasma_frequency_eV": 1.81, "highest_plasma_frequency_eV": 5.2, "resistivity_times_mean_free_path_along_best_axis_1e-16_ohm_m2": 12.0, "resistivity_times_mean_free_path_along_worst_axis_1e-16_ohm_m2": 58.8, "spin_polarisation_of_current_percent": -9}, "structure": {"cell": {"a": 4.452, "c": 5.237}, "sites": [["Ba", "1a", 0, 0, 0], ["Zn", "1d", "1/3", "2/3", 0.5], ["Al", "1f", "2/3", "1/3", 0.5]], "relaxed_in": "r²SCAN", "starting_structure": "a calculated one from the Alexandria database"}, "ground_state": {"method": "r²SCAN", "program": "dft", "energy_above_hull_meV_per_atom": 74, "magnetic_order": "ferromagnetic", "kind_of_order_is_decided_in_this_method": false}, "notes_on_the_results": {"notes": ["The plasma frequency is 5.20 eV in the ab plane and 1.81 along c, with a root mean square of 4.37.", "The resistivity times λ is 12.0 × 10⁻¹⁶ Ω m² in the ab plane and 58.8 along c, with a harmonic mean of 16.4.", "The mean plasma frequency is 2.95 eV for the majority spin and 3.23 eV for the minority spin, which add in squares. In these sums the two spins have 0.21 and 0.47 states per eV and atom, with root-mean-square velocities of 6.83 and 5.05 × 10⁵ m/s. With one relaxation time, the current's spin polarisation is 9%, in favour of the minority spin.", "The remaining notes are on the crystal's structure and ground state.", "Another structure of this formula, one from Alexandria in space group Cmcm, lies 44 meV per atom below the crystal.", "The magnetic order is undecided, since no order with opposed spins was tried. DFT often gives a metal weak moments that the real one lacks, so this one's may not be real."]}, "run_times": {"this_property": ["r²SCAN single point with band energies, 2 runs (3 atoms, 2,925 k-points, spin-polarised): 82 s (bands at 80 k-points) and 82 s (bands at 189 k-points) on 4 vCPUs (Intel Xeon).", "r²SCAN single point with band energies, 3 runs (3 atoms, 2,925 k-points, spin-polarised): from 16 s (bands at 480 k-points) to 28 s (bands at 320 k-points) on 16 vCPUs (Intel Xeon), summing to 64 s.", "BoltzTraP2, band interpolation and Boltzmann transport, 3 runs (3 atoms, 8 bands): from 13 s (480 irreducible k-points) to 16 s (80 irreducible k-points) on 4 vCPUs (AMD EPYC), summing to 43 s.", "Together these used 31 vCPU-minutes."]}}